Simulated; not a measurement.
{"formula": "FeNbTe3", "space_group": "P2_1/m", "property": "magnetic ordering temperature, exchange couplings and magnons", "method": {"name": "r²SCAN linear response, with a classical Monte Carlo", "program": "The DFT code and UppASD 6.0.2"}, "notes": ["These values belong to the calculated collinear order, which may well not be the real one, and another order would have others.", "The spins are turned slightly, with all the electrons free to relax, and the energy is mapped on E = −Σ J e·e over pairs of unit vectors, so a positive J favours parallel spins.", "The model leaves out anisotropy, which can hold a collinear order against a small gain.", "The Curie–Weiss temperature is much rougher than an ordering temperature, and can have the wrong sign where couplings compete.", "A coupling's neighbours are the number of such pairs that an atom of its first site has, on average.", "The values leave out spin–orbit coupling.", "The remaining notes are on the crystal's structure and ground state.", "r²SCAN's large moments can open a gap in a chalcogenide or pnictide of Fe, Co or Ni that is really a metal, as FeSe is, though a real gap may also be over twice as wide.", "r²SCAN+rVV10 can choose the wrong magnetic order, or give one to a crystal that really has none."], "caution": "Some of these results are doubtful; see the notes after them.", "structure": {"cell": {"a": 7.615, "b": 3.689, "c": 10.475, "beta": 114.43}, "sites": [["Fe", "2e", 0.0354, 0.25, 0.4036], ["Nb", "2e", 0.9625, 0.25, 0.8028], ["Te", "2e", 0.2291, 0.25, 0.6777], ["Te", "2e", 0.3239, 0.25, 0.3401], ["Te", "2e", 0.7813, 0.25, 0.9977]], "relaxed_in": "r²SCAN+rVV10", "starting_structure": "a calculated one, made by putting other elements into a structure from the Materials Project or the Crystallography Open Database and relaxing it with the learned potential PET-OMat"}, "values": {"neel_temperature_K": null, "mean_field_temperature_K": null, "curie_weiss_temperature_K": -1080, "model_keeps_the_order": false, "magnon_bandwidth_meV": null, "mean_spins_with_what_they_induce_μB": {"Fe": 2.83, "Nb": 0.39}, "chief_couplings": [{"pair": "Fe–Nb", "distance_Å": 2.85, "neighbours": 2, "spins": "opposed", "J_meV": -49.4}, {"pair": "Fe–Nb", "distance_Å": 4.44, "neighbours": 1, "spins": "parallel", "J_meV": 3.6}, {"pair": "Fe–Fe", "distance_Å": 2.95, "neighbours": 2, "spins": "opposed", "J_meV": -75.4}, {"pair": "Fe–Fe", "distance_Å": 3.69, "neighbours": 2, "spins": "parallel", "J_meV": -61.0}, {"pair": "Fe–Fe", "distance_Å": 5.99, "neighbours": 2, "spins": "opposed", "J_meV": 5.3}, {"pair": "Fe–Fe", "distance_Å": 8.46, "neighbours": 2, "spins": "opposed", "J_meV": -1.1}, {"pair": "Fe–Fe", "distance_Å": 8.46, "neighbours": 4, "spins": "parallel", "J_meV": -0.2}, {"pair": "Nb–Nb", "distance_Å": 3.69, "neighbours": 2, "spins": "parallel", "J_meV": 2.8}, {"pair": "Nb–Nb", "distance_Å": 4.34, "neighbours": 2, "spins": "opposed", "J_meV": 1.5}]}, "ground_state": {"method": "r²SCAN+rVV10", "program": "dft", "energy_above_hull_meV_per_atom": 6, "magnetic_order": "antiferromagnetic"}, "notes_on_the_results": {"notes": ["In this calculation it is an insulator, with a gap of 0.17 eV. That is judged on a k-mesh, between whose points so narrow a gap may close.", "All of one atom's couplings add up to: Fe +132, Nb +116 meV. In such a sum each counts as positive where it favours this order. The model fades them out between 7 and 14 Å, and each sum is of the faded ones, though the chief couplings are given whole. In the model, parallel spins lie 175 meV per spin above this order, with the structure held.", "Cooled in UppASD, the model ends in a spiral or canted state, 4.2 meV per spin below this order. That gain is 6.4% of the cooled state's energy. In that state the Fe–Nb pairs at 2.85 Å that are opposed in this order have a mean cosine of −0.74, and the Fe–Fe pairs at 3.69 Å that are parallel in this order have a mean cosine of +0.09.", "In a classical Monte Carlo (UppASD) the cooled state orders at 93 K, against 629 K in mean field. Since that state isn't the collinear order that was calculated, neither of its temperatures is given as a value. Couplings from small turns may not hold so far from the calculated order, so they suggest only that turning some spins would lower it. In one direction its order has next to no stiffness, since its layers or chains are hardly coupled or since couplings cancel, and a lone layer or chain of such spins never quite orders. So the Monte Carlo's figure is only an estimate: the temperature at which the order spreads across the finite sample that was simulated, or across one of its layers. Whether and where the real crystal orders would depend on its anisotropy and on quantum fluctuations, which are left out.", "The response is on a k-mesh of 120 points, with a smearing of 0.05 eV. The DFT code warned that this smearing is too wide for a gap on that mesh, so the couplings may be far from those at 0 K.", "With the same couplings, quantum spins that all had one S would have mean-field and Curie–Weiss temperatures (S + 1)/S times as large as these classical ones. But the model's moments differ in size, and if the real spins do too, no such factor holds.", "For Cr, Mn, Fe and Ni, r²SCAN's couplings are usually too strong (judging by Alaei et al., arXiv:2504.15764). Classical spins order too low, which partly hides that in the temperature."]}, "run_times": {"this_property": ["r²SCAN single point (10 atoms, 60 k-points, spin-polarised, light settings): 24 s on 4 vCPUs (AMD EPYC).", "r²SCAN single point with exchange couplings (10 atoms, 120 k-points, spin-polarised): 37 min on 16 vCPUs (Intel Xeon).", "UppASD, classical Heisenberg Monte Carlo temperature scan with the model's ground state (4 spins and 334 couplings per cell, supercells of some thousands of spins): 3.4 min on 2 vCPUs (AMD EPYC).", "Together these used 10 vCPU-hours."]}}